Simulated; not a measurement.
{"formula": "Rb2Cd(SeO3)2", "space_group": "R-3m", "property": "infrared spectrum", "method": {"name": "r²SCAN, from the harmonic vibrations at Γ and the Born charges", "program": "dft", "known_error": "In our tests of r²SCAN on 200 measured infrared and Raman lines of 41 crystals, half of the frequencies were within 1.6% and nine in ten within 7%, soft ones worst, but no intensity was compared with a measurement."}, "notes": ["By symmetry, the optical modes are 4A1g + 5Eg, seen in Raman spectra alone; 4A2u + 5Eu, seen in infrared spectra alone; and A1u + A2g, seen in neither.", "Only a few kinds of bond are examined in naming a mode's motion, so it may also stretch others.", "The lines are at their harmonic, transverse frequencies. Stability away from Γ wasn't calculated. Intensities are areas, averaged over directions and for a mole of the formula as it's written. A relative one has the largest as 100, and is null where symmetry forbids the line. Brackets give the direction of the field that is absorbed. Only the main shares of the kinetic energy are given.", "The remaining notes are on the crystal's structure and ground state.", "The gap in r²SCAN is typically 20 to 30% too narrow, by our tests."], "structure": {"cell": {"a": 5.756, "c": 19.718}, "sites": [["Rb", "6c", 0, 0, 0.1968], ["Cd", "3a", 0, 0, 0], ["Se", "6c", 0, 0, 0.3732], ["O", "18h", 0.1546, 0.8454, 0.5903]], "relaxed_in": "r²SCAN", "starting_structure": "a measured one from the Crystallography Open Database"}, "values": {"infrared_active_lines": 9, "strongest_line_cm-1": 722, "its_intensity_km_per_mol": 2953, "total_intensity_km_per_mol": 4430, "highest_polar_longitudinal_frequency_cm-1": 814, "lines": [{"frequency_cm-1": 72, "symmetry": "Eu (⊥ c)", "relative_intensity": 2, "raman_active": false, "kinetic_energy": "Rb 66%, Cd 19%"}, {"frequency_cm-1": 80, "symmetry": "A2g", "relative_intensity": null, "raman_active": false, "kinetic_energy": "O 100%", "motion": "turns SeO₃ groups"}, {"frequency_cm-1": 89, "symmetry": "Eg", "relative_intensity": null, "raman_active": true, "kinetic_energy": "Rb 49%, Se 35%, O 16%"}, {"frequency_cm-1": 91, "symmetry": "A1g", "relative_intensity": null, "raman_active": true, "kinetic_energy": "Rb 96%"}, {"frequency_cm-1": 97, "symmetry": "Eg", "relative_intensity": null, "raman_active": true, "kinetic_energy": "Rb 51%, Se 34%"}, {"frequency_cm-1": 104, "symmetry": "A1u", "relative_intensity": null, "raman_active": false, "kinetic_energy": "O 100%", "motion": "turns SeO₃ groups"}, {"frequency_cm-1": 119, "symmetry": "A2u (∥ c)", "relative_intensity": 2, "raman_active": false, "kinetic_energy": "Rb 68%"}, {"frequency_cm-1": 131, "symmetry": "Eu (⊥ c)", "relative_intensity": 7, "raman_active": false, "kinetic_energy": "Cd 50%, Se 30%, O 19%"}, {"frequency_cm-1": 145, "symmetry": "A1g", "relative_intensity": null, "raman_active": true, "kinetic_energy": "Se 72%, O 24%", "motion": "shifts SeO₃ groups"}, {"frequency_cm-1": 149, "symmetry": "A2u (∥ c)", "relative_intensity": 2, "raman_active": false, "kinetic_energy": "Cd 62%, Se 31%"}, {"frequency_cm-1": 182, "symmetry": "Eg", "relative_intensity": null, "raman_active": true, "kinetic_energy": "O 99%", "motion": "turns SeO₃ groups"}, {"frequency_cm-1": 218, "symmetry": "Eu (⊥ c)", "relative_intensity": 21, "raman_active": false, "kinetic_energy": "O 87%", "motion": "turns SeO₃ groups"}, {"frequency_cm-1": 345, "symmetry": "Eg", "relative_intensity": null, "raman_active": true, "kinetic_energy": "O 91%", "motion": "bends SeO₃ groups"}, {"frequency_cm-1": 365, "symmetry": "Eu (⊥ c)", "relative_intensity": 0, "raman_active": false, "kinetic_energy": "O 90%", "motion": "bends SeO₃ groups"}, {"frequency_cm-1": 459, "symmetry": "A2u (∥ c)", "relative_intensity": 10, "raman_active": false, "kinetic_energy": "O 77%, Se 20%", "motion": "bends SeO₃ groups"}, {"frequency_cm-1": 487, "symmetry": "A1g", "relative_intensity": null, "raman_active": true, "kinetic_energy": "O 85%", "motion": "bends SeO₃ groups"}, {"frequency_cm-1": 710, "symmetry": "Eg", "relative_intensity": null, "raman_active": true, "kinetic_energy": "O 79%, Se 21%", "motion": "stretches Se–O antisymmetrically"}, {"frequency_cm-1": 722, "symmetry": "Eu (⊥ c)", "relative_intensity": 100, "raman_active": false, "kinetic_energy": "O 79%, Se 21%", "motion": "stretches Se–O antisymmetrically"}, {"frequency_cm-1": 806, "symmetry": "A2u (∥ c)", "relative_intensity": 4, "raman_active": false, "kinetic_energy": "O 90%", "motion": "stretches Se–O symmetrically"}, {"frequency_cm-1": 812, "symmetry": "A1g", "relative_intensity": null, "raman_active": true, "kinetic_energy": "O 90%", "motion": "stretches Se–O symmetrically"}]}, "ground_state": {"method": "r²SCAN", "program": "dft", "energy_above_hull_meV_per_atom": 0, "magnetic_order": "none"}, "notes_on_the_results": {"notes": ["The Born charges, as means over directions and each element's atoms, are 1.31 for Rb, 2.54 for Cd, 2.33 for Se and −1.63 for O. A line's dipole needn't follow from the mean Born charges, since their principal values run from 1.86 to 2.88 for Cd, from 0.98 to 3.00 for Se and from −2.75 to −1.05 for O."]}, "run_times": {"this_property": ["r²SCAN DFPT Γ-point phonons, permittivity and Born charges with their ground state (11 atoms, 4×4×4 k-mesh, further k-points of its own for the field's response): 36 s on 16 vCPUs (Intel Xeon)."]}}